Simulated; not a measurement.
{"formula": "C16H12CdN10S2", "space_group": "P-1", "property": "refractive index and optical absorption", "method": {"name": "r²SCAN+rVV10 by independent particles, moved to HSE06's gap, without excitons, local fields, phonons or spin–orbit coupling", "program": "dft", "known_error": "In our tests on 54 crystals with direct gaps over 1.2 eV, it missed the refractive index measured below the gap by 3% on average, while Abbe numbers were about a quarter too high, and absorption near the edge was often only half the measured."}, "notes": ["Local fields would lower the index and the absorption most for light polarised perpendicular to its chains.", "The remaining notes are on the crystal's structure and ground state.", "The gap in r²SCAN+rVV10 is typically 20 to 30% too narrow, by our tests."], "values": {"refractive_index_at_long_wavelengths": 1.81, "electronic_permittivity": 3.28, "refractive_index_at_589_nm": 1.86, "refractive_index_at_589_nm_by_polarisation": {"at 35° from b": 1.61, "at 49° from a": 1.93, "at 45° from a": 2.01}, "birefringence_at_long_wavelengths": 0.368, "birefringence_at_589_nm": 0.406, "abbe_number": 25, "onset_of_direct_absorption_at_1_per_μm_eV": 4.26, "onset_above_band_gap_eV": 0.12, "onset_of_direct_absorption_at_10_per_μm_eV": 5.02, "direct_absorption_at_589_nm_per_μm": 0, "efficiency_of_an_ideal_solar_cell_0.5_μm_thick_by_direct_absorption_percent": 0.0}, "structure": {"cell": {"a": 5.705, "b": 8.156, "c": 10.17, "alpha": 86.59, "beta": 80.99, "gamma": 90.79}, "sites": [["Cd", "1a", 0, 0, 0], ["C", "2i", 0.0106, 0.596, 0.6704], ["C", "2i", 0.0628, 0.3509, 0.8174], ["C", "2i", 0.0883, 0.2013, 0.4866], ["C", "2i", 0.1413, 0.7881, 0.4447], ["C", "2i", 0.158, 0.3003, 0.3714], ["C", "2i", 0.2408, 0.5034, 0.1134], ["C", "2i", 0.2921, 0.6766, 0.4944], ["C", "2i", 0.4615, 0.0542, 0.1632], ["N", "2i", 0.0519, 0.723, 0.0733], ["N", "2i", 0.0503, 0.5097, 0.213], ["N", "2i", 0.2293, 0.5816, 0.6064], ["N", "2i", 0.2447, 0.6303, 0.0282], ["N", "2i", 0.2895, 0.0722, 0.1149], ["H", "2i", 0.2015, 0.8633, 0.3539], ["H", "2i", 0.2137, 0.1183, 0.5232], ["H", "2i", 0.2205, 0.3087, 0.7579], ["H", "2i", 0.338, 0.2997, 0.3186], ["H", "2i", 0.3665, 0.4051, 0.1051], ["H", "2i", 0.4709, 0.66, 0.4427], ["S", "2i", 0.3023, 0.9634, 0.7658]], "relaxed_in": "r²SCAN+rVV10", "starting_structure": "a measured one from the Crystallography Open Database"}, "ground_state": {"method": "r²SCAN+rVV10", "program": "dft", "energy_above_hull_meV_per_atom": 259, "magnetic_order": "none"}, "notes_on_the_results": {"notes": ["Every transition is moved up by 0.87 eV, which makes the least direct gap 4.17 eV, as in HSE06. The band gap in HSE06 is 4.15 eV, and without phonons nothing is absorbed between the two.", "The transition across r²SCAN+rVV10's least direct gap, at Γ, is forbidden or nearly so: its Kane energy 2|p|²/m is under 0.01 eV. The first transition at that point whose mean Kane energy is 1 eV or more lies 1.23 eV higher.", "Some polarisation reaches 1 per μm at 4.24 eV, and at 4.87 eV all of them do, a spread of 0.63 eV. The first polarisation lies at 28° from a and the last at 46° from b, 80° apart.", "Up to 11 eV, the mean ε₂, smoothed, has peaks of 3.4 at 5.3 eV, 4.9 at 6.6 eV, 3.7 at 7.4 eV and 1.5 at 9.1 eV.", "The onsets share the error of HSE06's gap. In our tests on crystals other than halides to which it gave 4 to 6 eV, HSE06 missed 14 measured band gaps by 0.4 eV on average, nearly always too narrow, and 28 edges of absorption by as much, either way.", "The remaining notes are on the crystal's structure and ground state.", "Its volume ends 5% smaller than in the measured structure from which it began. The calculation leaves out thermal and zero-point expansion."]}, "run_times": {"this_property": ["HSE06 single point with band energies (41 atoms, 12 k-points, bands at 4 k-points): 26 s on 16 vCPUs (AMD EPYC).", "r²SCAN+rVV10 single point with independent-particle optics, 2 runs (41 atoms, 40 k-points): 26 s (1 k-point for the optics, 60 empty bands) and 4.1 min (108 empty bands) on 16 vCPUs (AMD EPYC).", "Together these used 80 vCPU-minutes."]}}